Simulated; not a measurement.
{"formula": "Sc4TiZn5", "space_group": "P4/mmm", "property": "electric field gradients and quadrupole couplings", "method": {"name": "r²SCAN", "program": "dft", "known_error": "In our tests on 74 crystals, none a known magnet or with a U, 83 quadrupole couplings lay typically 10% from the measured ones, but small ones can be far off, and in four salts with nearly degenerate d orbitals Fe's Mössbauer splittings were mostly 1.6 to 3 times too large."}, "notes": ["The gradients are for atoms at rest. Vzz is the tensor's principal value of largest size. A coupling is the size of eQVzz/h, for the isotope's tabulated quadrupole moment Q (Stone, IAEA, INDC(NDS)-0833, 2021). A site's number counts its element's sites in the structure's order.", "The gradients are those of the magnetic state, whose order, uneven filling of the orbitals or slight distortion can give a site a gradient or an asymmetry that the structure's symmetry forbids. Where it makes a site's atoms differ, the largest is given. An NQR line leaves out the hyperfine field of that order, which would split it.", "The remaining notes are on the crystal's structure and ground state.", "r²SCAN can give a metal moments that are too large, or that the real one lacks, and can choose the wrong order."], "caution": "Some of these results are doubtful; see the notes after them.", "structure": {"cell": {"a": 3.314, "c": 16.24}, "sites": [["Sc", "2g", 0, 0, 0.1908], ["Sc", "2g", 0, 0, 0.397], ["Ti", "1a", 0, 0, 0], ["Zn", "1d", 0.5, 0.5, 0.5], ["Zn", "2h", 0.5, 0.5, 0.0888], ["Zn", "2h", 0.5, 0.5, 0.2938]], "relaxed_in": "r²SCAN", "starting_structure": "a calculated one from the Alexandria database"}, "values": {"sites": {"Sc1": {"Vzz_1e21_V_per_m2": -0.67, "asymmetry": 0.31, "Vzz_axis": "along c (towards a neighbouring Ti)", "isotope": "45Sc", "quadrupole_coupling_size_MHz": 3.58, "highest_NQR_line_MHz": 0.76}, "Sc2": {"Vzz_1e21_V_per_m2": -0.05, "asymmetry": 0.09, "Vzz_axis": "along c", "isotope": "45Sc", "quadrupole_coupling_size_MHz": 0.262, "highest_NQR_line_MHz": 0.056}, "Ti": {"Vzz_1e21_V_per_m2": 0.9, "asymmetry": 0.97, "isotope": "49Ti", "quadrupole_coupling_size_MHz": 5.35, "highest_NQR_line_MHz": 1.03}, "Zn1": {"Vzz_1e21_V_per_m2": -0.04}, "Zn2": {"Vzz_1e21_V_per_m2": 0.45, "asymmetry": 0.34, "isotope": "67Zn", "quadrupole_coupling_size_MHz": 1.34, "highest_NQR_line_MHz": 0.393}, "Zn3": {"Vzz_1e21_V_per_m2": null}}}, "ground_state": {"method": "r²SCAN", "program": "dft", "energy_above_hull_meV_per_atom": 13, "magnetic_order": "antiferromagnetic"}, "notes_on_the_results": {"notes": ["In 10²¹ V/m², Vzz comes out as −0.12 (asymmetry 0.18) at Zn3. That isn't given as a value, since it changes much with the k-points.", "At Sc2, a coarser mesh of k-points changes the gradient by 26%.", "At Ti, Zn1 and Zn2, a coarser mesh of k-points may change the gradient by up to a quarter, or by 0.04 × 10²¹ V/m² where it is small.", "At Zn1 the asymmetry comes out as 0.35, and 67Zn's coupling and highest NQR line as 0.111 and 0.032 MHz. Only Vzz is given as a value, and it shows only that the gradient is near zero, since in a metal so small a one may be mostly the k-mesh's noise.", "Where the asymmetry is near 1, Vzz's sign and axis say little."]}, "run_times": {"this_property": ["r²SCAN single point with electric field gradients, 2 runs (20 atoms, spin-polarised): 44 s (264 k-points) and 68 s (512 k-points) on 16 vCPUs (AMD EPYC)."]}}